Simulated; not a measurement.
{"formula": "Rh2O3", "space_group": "Pbcn", "property": "point defect", "of": {"defect": "Rh vacancy"}, "method": {"name": "r²SCAN supercell at one k-point, searched from several starting structures in PBEsol, corrected for its size, and set against HSE06's band edges", "program": "VASP 6.6.1, with our DFT code for the band edges and the permittivity, and pydefect 0.10.1 for the correction"}, "notes": ["Charges from +3 to −3 were calculated, in a supercell of 80 atoms whose images lie 10.4 Å apart. There, at one mean-value k-point, away from Γ, VASP relaxed 67 defect structures with PBEsol, and then, with r²SCAN, the best at each charge that the defect held. A relaxation stops, often at its first step in the second functional, once it is predicted to gain under 4 meV more in the first or 8 meV in the second, and that gain is counted. One that runs out of steps may have up to 50 meV left. The size correction (after Kumagai and Oba) uses a static permittivity of 15.7 to 18.1 by axis.", "At a charge of −1 or above, the vacancy's holes can bond the anions around it in many ways. So further starting structures brought those anions together, or moved one towards the empty site. The most promising new structures, if any, were also relaxed in r²SCAN, and count where it finds them clearly lower. A still lower one isn't ruled out. This method has missed carriers that trap themselves on low-spin Co in its oxides, so it may miss one on Rh here, and a level near a band edge may in truth be deeper.", "The remaining notes are on the crystal's structure and ground state.", "The measured crystal that matches it was made under high pressure, and may be only metastable at normal pressure."], "caution": "Some of these results are doubtful; see the notes after them.", "values": {"host_band_gap_eV": 2.54, "stable_charges": null, "transition_levels": [{"charges": "0/-1", "above_valence_band_eV": null, "below_conduction_band_eV": null}, {"charges": "-1/-2", "above_valence_band_eV": null, "below_conduction_band_eV": null}, {"charges": "-2/-3", "above_valence_band_eV": null, "below_conduction_band_eV": null}], "formation_energy_with_fermi_level_at_valence_band_top_eV": {"0": null, "-1": null, "-2": null, "-3": 6.51}, "formation_energy_with_fermi_level_in_mid_gap_eV": null, "growth_for_these_energies": {"favours_the_defect": "most", "chemical_potentials_from_elements_at_0_K_eV": {"Rh": -0.34}, "in_equilibrium_with": ["solid RhO₂ from the Materials Project"]}, "opposite_growth": {"chemical_potentials_from_elements_at_0_K_eV": {"Rh": 0.0}, "in_equilibrium_with": ["elemental Rh"], "adds_to_formation_energy_eV": 0.33}, "unpaired_electrons": {"0": 3, "-1": 2, "-2": 1, "-3": 0}}, "structure": {"cell": {"a": 7.265, "b": 5.183, "c": 5.389}, "sites": [["Rh", "8d", 0.1063, 0.2497, 0.0308], ["O", "4c", 0, 0.5511, 0.25], ["O", "8d", 0.1512, 0.1062, 0.3872]], "relaxed_in": "r²SCAN", "starting_structure": "a measured one from the Crystallography Open Database"}, "ground_state": {"method": "r²SCAN", "program": "our DFT code", "energy_above_hull_meV_per_atom": 0, "magnetic_order": "none"}, "notes_on_the_results": {"notes": ["Aligned by the mean electrostatic potential, HSE06's valence-band top lies 1.01 eV below r²SCAN's, and its conduction-band bottom 0.59 eV above r²SCAN's, whose gap is 0.94 eV with the supercell's settings. Unless it is said below, a deep level stays put while those edges move, so its depth changes by that edge's shift.", "It isn't clear whether one of its orbitals shifts with a band edge from r²SCAN to HSE06, which leaves its donor level (between 1.54 and 2.54 eV below the conduction-band bottom) unsettled.", "At a charge of −3, its 6 nearest O (at first 1.99 to 2.11 Å away) move about 0.05 Å outwards. At a charge of −2, with one unpaired electron and 55% of the atoms' spin on two Rh and one O, its 6 nearest O (at first 1.99 to 2.11 Å away) move about 0.05 Å outwards. At a charge of −1, with two unpaired electrons and 62% of the atoms' spin on four Rh and three O, its 6 nearest O (at first 1.99 to 2.11 Å away) move about 0.1 Å outwards. At a charge of 0, with three unpaired electrons, its 6 nearest O (at first 1.99 to 2.11 Å away) move about 0.1 Å outwards. At a charge of +1, with two unpaired electrons, its 6 nearest O (at first 1.99 to 2.11 Å away) move about 0.1 Å outwards.", "The following capture's numbers are only for information, and aren't settled, since the energy of one of its two charges isn't. At a charge of 0 the defect can capture an electron from the conduction-band bottom, which frees 1.32 eV. The atoms then move, by 0.5 amu^½ Å in mass-weighted distance, and give 0.06 eV to phonons, so the emission peaks at 1.26 eV. They relax too little within the cell for the phonons' energy to be told from noise, but by a classical estimate the band is 0.14 eV wide at half its height at 300 K. As it came, that energy is 50 meV, for a Huang–Rhys factor of 1.3, which is only for information. The two states' parabolas cross 6.1 eV up, which is the classical barrier to capture without light. Any error in HSE06's gap passes into these energies. With so little relaxation the barrier can't be told from noise either. In our tests in GaN, this method's emission peaks were 0.15 to 0.9 eV too low.", "This method gives each carrier all of its band edge's move from r²SCAN to HSE06, or none of it, though a carrier may really take a part. Carriers that several atoms near the defect share are given none, which may leave the calculated state too low at a charge of +3, +2, +1, 0, −1 and −2. Carriers in a wide orbital are given all of it, which raises the calculated state by 3.0 eV at a charge of +3 and 2.0 eV at +2, and may be too much. So the energy at a charge of +3, +2, +1, 0, −1 or −2 turns on that, and isn't settled. That leaves the list of stable charges, the formation energy in mid-gap and the levels (+1/0), (0/−1), (−1/−2) and (−2/−3) unsettled.", "These further numbers aren't settled. At a charge of −2 the search for a trapped hole found one that is bound by 0.85 eV, but only 22% of it lies on its leading atom. The distortion that traps the hole costs 0.12 eV, so that its light would peak at 1.56 eV.", "The energy at a charge of +1 turns on whether one of its orbitals shifts with a band edge from r²SCAN to HSE06, so neither that nor its levels are settled. Whether a charge more positive than 0 is stable isn't known, since that turns on an energy that this method can't give.", "These numbers aren't settled, and are only for information. The charges that came out stable are +1, 0, −1, −2 and −3. With the Fermi level at the valence-band top, the formation energy came out at 2.77 eV at a charge of +3, 2.39 eV at +2, 1.13 eV at +1, 2.13 eV at 0, 3.35 eV at −1 and 4.82 eV at −2. Counted from the valence-band top, the runs put the level (+1/0) at 1.00 eV, the level (0/−1) at 1.22 eV, the level (−1/−2) at 1.47 eV and the level (−2/−3) at 1.70 eV. In mid-gap the formation energy came out at 2.08 eV.", "O₂ is taken as no richer than at 1000 K and 1 bar, and all else is at 0 K. With the Fermi level less than 0.37 eV below the conduction-band bottom its energy is below zero, so it would form until it had pushed the Fermi level back.", "The size correction reaches 1.7 eV, so the energy at a charge of −3 is less sure. Each charge's spin was chosen at a k-point that splits degenerate levels, and in PBEsol unless another came close there, so a higher one may be the true one. In such a compound of Rh, HSE06's gap may be too wide as well as too narrow, and the levels' depths err with it. The edges' error also passes into the formation energies of charged states, and of those with a shallow or localised carrier.", "The remaining notes are on the crystal's structure and ground state.", "In our tests on compounds of Rh, Ir, Pd, Pt or Au with oxygen or a halogen, so narrow a gap in r²SCAN was typically 45 to 65% narrower than HSE06's, which may itself be too wide."], "on_the_method": {"known_error": "This sort of defect wasn't checked systematically, but donors' levels deeper than 0.1 eV were 0.4 eV from measured ones on average, and anion vacancies' 0.6 eV; formation energies were 0.5 eV off for Schottky and Frenkel pairs, nearly all in halides, and a like calculation of neutral oxygen vacancies was 0.8 eV off."}}, "run_times": {"this_property": ["Our DFT code, r²SCAN single point (20 atoms, 54 k-points): 7 s on 4 vCPUs (AMD EPYC).", "Our DFT code, HSE06 single point with band energies (20 atoms, 90 k-points, bands at 4 k-points): 3.0 min on 16 vCPUs (AMD EPYC).", "Our DFT code, r²SCAN single point with band energies (20 atoms, 96 k-points, bands at 4 k-points): 13 s on 4 vCPUs (AMD EPYC).", "Our DFT code, r²SCAN DFPT Γ-point phonons, permittivity and Born charges with their ground state (20 atoms, 120 k-points, further k-points of its own for the field's response): 73 s on 16 vCPUs (AMD EPYC).", "pydefect, finite-size charge corrections, 80 runs: 2 to 4 s each on 4 vCPUs, summing to 2.8 min.", "Its runs, timed or not, include those on the perfect crystal, and any on an element, but not those behind its hull of competing phases."]}}